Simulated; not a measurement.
{"material": "amorphous Si₀.₉Hf₀.₁O₂ on 4H-SiC", "family": "amorphous insulators on GaN and silicon carbide", "design": {"channel": "4H-SiC", "host": "Si", "guest": "Hf", "share": 0.1, "nitrogen": 0}, "what": "one periodic stack of amorphous Si₀.₉Hf₀.₁O₂ and 4H-SiC(0001), with two interfaces", "formula": "Hf4C120H24O84Si152", "method": "Quenched from the melt with the learned potential PET-MAD, and partly relaxed in r²SCAN with the channel's inner planes held. The barriers use this stack's line-up, HSE06 edges for the channel, and dielectric-dependent PBE0 edges for the vibrating glass. The channel is two mirrored halves, whose backs are capped with hydrogen and face each other across a gap.", "check_against_measurements": {"summary": "Barriers for holes were compared with 18 photoemission values from three groups, mostly of simple oxides on GaN. A change of insulator within one group's values was 0.63 eV off, against 1.03 eV for predicting no change, but among the metal oxides alone it was hardly better than predicting no change. Barriers for electrons failed the same check (1.6 eV off, no better than no change), and oxynitrides, the interface's own dipole and the other properties are unchecked.", "properties": {"barrier for holes": {"bar": "missed, with an error in a change of 0.63 eV, where 0.5 was allowed and predicting no change gives 1.03", "least_change_taken_as_resolved": "0.65 eV"}}, "failed": {"barrier for electrons": "an error in a change of 1.63 eV, against a bar of 0.50 and 1.60 for predicting no change"}}, "known_limit": "Against 12 measured cases on GaN and SiC, ten of this method's conduction edges were within about 0.8 eV, as often high as low. MgO's was about 3 eV too low, and that of an oxide of Al and Ti 1.5 eV too high. So a change in the barrier for electrons between insulators was no better than predicting none.", "caveats": ["By our own rule, a cell is partly crystallised if its cations' strongest Bragg peak is over half a perfect crystal's. Glassy ones have 0.15 to 0.4 of it, and some lie between.", "The hybrid's gaps of these glasses can miss those of real films by about 2 eV either way. Silica's is 9.9 eV against a measured 8.9 (Afanas'ev and Stesmans, 2000), and MgO's barriers on GaN are 2.3 eV for holes and 0.1 for electrons, against a measured 1.2 and 2.8 (Supardan and colleagues, 2019)."], "against_photoemission": "This very pair wasn't compared. In the check's SiO₂ on 4H-SiC, the insulator's conduction edge over the channel's valence edge is 0.13 eV above one group's measured value, and the barrier for holes is 0.88 eV above one group's measured value. This design may miss by another amount.", "quench_ps": 13.8, "partly_crystallised": false, "strongest_bragg_peak_of_the_cations": 0.252, "barriers_ev": {"electrons": 2.593, "holes": 3.402}, "r2scan_gap_at_one_k_point_ev": 2.786, "largest_force_left_ev_angstrom": 0.133, "structure_from_learned_potential": {"lattice_angstrom": [[9.228, 5.328, 0.0], [-9.228, 5.328, 0.0], [0.0, 0.0, 46.595]], "sites_fractional": [["Si", 0.9985, 0.5018, 0.5876], ["Si", 0.168, 0.8302, 0.5835], ["Si", 0.003, 0.0007, 0.5864], ["Si", 0.1686, 0.3323, 0.589], ["Si", 0.3284, 0.6646, 0.5883], ["Si", 0.3289, 0.1669, 0.588], ["Si", 0.4999, 0.5034, 0.5873], ["Si", 0.672, 0.8339, 0.5926], ["Si", 0.4931, 0.0037, 0.5899], ["Si", 0.666, 0.3368, 0.5876], ["Si", 0.8362, 0.6673, 0.5878], ["Si", 0.832, 0.1755, 0.5912], ["C", 0.1652, 0.6621, 0.5727], ["C", 0.3325, 0.0032, 0.5736], ["C", 0.1664, 0.1685, 0.5736], ["C", 0.3319, 0.5003, 0.5746], ["C", 0.5016, 0.8354, 0.5783], ["C", 0.4981, 0.3341, 0.5752], ["C", 0.669, 0.6704, 0.5756], ["C", 0.8325, 0.0042, 0.5778], ["C", 0.6639, 0.1669, 0.5757], ["C", 0.8326, 0.5008, 0.5736], ["C", 0.9997, 0.833, 0.5728], ["C", 0.001, 0.3341, 0.576], ["Si", 0.1661, 0.6648, 0.5332], ["Si", 0.3339, 0.0014, 0.5336], ["Si", 0.1668, 0.1671, 0.5337], ["Si", 0.3325, 0.4998, 0.5342], ["Si", 0.5011, 0.834, 0.5355], ["Si", 0.4997, 0.3333, 0.5342], ["Si", 0.6672, 0.6681, 0.5346], ["Si", 0.8322, 0.0009, 0.5353], ["Si", 0.6663, 0.1663, 0.5347], ["Si", 0.8333, 0.5003, 0.5337], ["Si", 0.9995, 0.833, 0.5332], ["Si", 0.0001, 0.333, 0.5347], ["C", 0.1667, 0.5, 0.5207], ["C", 0.3333, 0.8333, 0.5207], ["C", 0.1667, 1.0, 0.5207], ["C", 0.3333, 0.3333, 0.5207], ["C", 0.5, 0.6667, 0.5207], ["C", 0.5, 0.1667, 0.5207], ["C", 0.6667, 0.5, 0.5207], ["C", 0.8333, 0.8333, 0.5207], ["C", 0.6667, 1.0, 0.5207], ["C", 0.8333, 0.3333, 0.5207], ["C", 0.0, 0.6667, 0.5207], ["C", 0.0, 0.1667, 0.5207], ["Si", 0.1667, 0.5, 0.4801], ["Si", 0.3333, 0.8333, 0.4801], ["Si", 0.1667, 1.0, 0.4801], ["Si", 0.3333, 0.3333, 0.4801], ["Si", 0.5, 0.6667, 0.4801], ["Si", 0.5, 0.1667, 0.4801], ["Si", 0.6667, 0.5, 0.4801], ["Si", 0.8333, 0.8333, 0.4801], ["Si", 0.6667, 1.0, 0.4801], ["Si", 0.8333, 0.3333, 0.4801], ["Si", 0.0, 0.6667, 0.4801], ["Si", 0.0, 0.1667, 0.4801], ["C", 0.1667, 0.6667, 0.4665], ["C", 0.3333, 0.0, 0.4665], ["C", 0.1667, 0.1667, 0.4665], ["C", 0.3333, 0.5, 0.4665], ["C", 0.5, 0.8333, 0.4665], ["C", 0.5, 0.3333, 0.4665], ["C", 0.6667, 0.6667, 0.4665], ["C", 0.8333, 0.0, 0.4665], ["C", 0.6667, 0.1667, 0.4665], ["C", 0.8333, 0.5, 0.4665], ["C", 0.0, 0.8333, 0.4665], ["C", 0.0, 0.3333, 0.4665], ["Si", 0.1667, 0.6667, 0.426], ["Si", 0.3333, 0.0, 0.426], ["Si", 0.1667, 0.1667, 0.426], ["Si", 0.3333, 0.5, 0.426], ["Si", 0.5, 0.8333, 0.426], ["Si", 0.5, 0.3333, 0.426], ["Si", 0.6667, 0.6667, 0.426], ["Si", 0.8333, 0.0, 0.426], ["Si", 0.6667, 0.1667, 0.426], ["Si", 0.8333, 0.5, 0.426], ["Si", 0.0, 0.8333, 0.426], ["Si", 0.0, 0.3333, 0.426], ["C", 1.0, 0.5, 0.4126], ["C", 0.1667, 0.8333, 0.4126], ["C", 0.0, 0.0, 0.4126], ["C", 0.1667, 0.3333, 0.4126], ["C", 0.3333, 0.6667, 0.4126], ["C", 0.3333, 0.1667, 0.4126], ["C", 0.5, 0.5, 0.4126], ["C", 0.6667, 0.8333, 0.4126], ["C", 0.5, 1.0, 0.4126], ["C", 0.6667, 0.3333, 0.4126], ["C", 0.8333, 0.6667, 0.4126], ["C", 0.8333, 0.1667, 0.4126], ["Si", 1.0, 0.5, 0.372], ["Si", 0.1667, 0.8333, 0.372], ["Si", 0.0, 0.0, 0.372], ["Si", 0.1667, 0.3333, 0.372], ["Si", 0.3333, 0.6667, 0.372], ["Si", 0.3333, 0.1667, 0.372], ["Si", 0.5, 0.5, 0.372], ["Si", 0.6667, 0.8333, 0.372], ["Si", 0.5, 1.0, 0.372], ["Si", 0.6667, 0.3333, 0.372], ["Si", 0.8333, 0.6667, 0.372], ["Si", 0.8333, 0.1667, 0.372], ["C", 0.1667, 0.6667, 0.3585], ["C", 0.3333, 0.0, 0.3585], ["C", 0.1667, 0.1667, 0.3585], ["C", 0.3333, 0.5, 0.3585], ["C", 0.5, 0.8333, 0.3585], ["C", 0.5, 0.3333, 0.3585], ["C", 0.6667, 0.6667, 0.3585], ["C", 0.8333, 0.0, 0.3585], ["C", 0.6667, 0.1667, 0.3585], ["C", 0.8333, 0.5, 0.3585], ["C", 0.0, 0.8333, 0.3585], ["C", 0.0, 0.3333, 0.3585], ["H", 0.1667, 0.6667, 0.3355], ["H", 0.3333, 0.0, 0.3355], ["H", 0.1667, 0.1667, 0.3355], ["H", 0.3333, 0.5, 0.3355], ["H", 0.5, 0.8333, 0.3355], ["H", 0.5, 0.3333, 0.3355], ["H", 0.6667, 0.6667, 0.3355], ["H", 0.8333, 0.0, 0.3355], ["H", 0.6667, 0.1667, 0.3355], ["H", 0.8333, 0.5, 0.3355], ["H", 0.0, 0.8333, 0.3355], ["H", 0.0, 0.3333, 0.3355], ["Si", 0.0046, 0.5133, 0.9985], ["Si", 0.174, 0.8416, 0.9992], ["Si", 0.0026, 0.0098, 0.9978], ["Si", 0.1663, 0.3368, 0.0002], ["Si", 0.3372, 0.672, 0.0006], ["Si", 0.3359, 0.1684, 0.0014], ["Si", 0.4998, 0.5005, 0.0018], ["Si", 0.6625, 0.8295, 0.9993], ["Si", 0.5012, 0.0052, 0.0033], ["Si", 0.6666, 0.3378, 0.0011], ["Si", 0.8295, 0.6662, 0.9994], ["Si", 0.8314, 0.1765, 0.9995], ["C", 0.171, 0.6737, 0.0131], ["C", 0.3332, 0.0028, 0.0157], ["C", 0.168, 0.1703, 0.0134], ["C", 0.3333, 0.5026, 0.0134], ["C", 0.5025, 0.8368, 0.0142], ["C", 0.4997, 0.3348, 0.0148], ["C", 0.667, 0.6685, 0.0144], ["C", 0.8316, 0.0035, 0.011], ["C", 0.6675, 0.1725, 0.0146], ["C", 0.8358, 0.5042, 0.0136], ["C", 0.0006, 0.8375, 0.0103], ["C", 0.0011, 0.3412, 0.0126], ["Si", 0.1673, 0.668, 0.0538], ["Si", 0.3328, 0.0001, 0.055], ["Si", 0.1667, 0.167, 0.054], ["Si", 0.3331, 0.5002, 0.0541], ["Si", 0.5005, 0.8335, 0.0544], ["Si", 0.4999, 0.3333, 0.0547], ["Si", 0.667, 0.6671, 0.0544], ["Si", 0.833, 0.0005, 0.0531], ["Si", 0.6672, 0.1681, 0.0547], ["Si", 0.8341, 0.5007, 0.054], ["Si", 0.0001, 0.8343, 0.0529], ["Si", 0.0, 0.3351, 0.0536], ["C", 0.1667, 0.5, 0.0674], ["C", 0.3333, 0.8333, 0.0674], ["C", 0.1667, 1.0, 0.0674], ["C", 0.3333, 0.3333, 0.0674], ["C", 0.5, 0.6667, 0.0674], ["C", 0.5, 0.1667, 0.0674], ["C", 0.6667, 0.5, 0.0674], ["C", 0.8333, 0.8333, 0.0674], ["C", 0.6667, 1.0, 0.0674], ["C", 0.8333, 0.3333, 0.0674], ["C", 0.0, 0.6667, 0.0674], ["C", 0.0, 0.1667, 0.0674], ["Si", 0.1667, 0.5, 0.1081], ["Si", 0.3333, 0.8333, 0.1081], ["Si", 0.1667, 1.0, 0.1081], ["Si", 0.3333, 0.3333, 0.1081], ["Si", 0.5, 0.6667, 0.1081], ["Si", 0.5, 0.1667, 0.1081], ["Si", 0.6667, 0.5, 0.1081], ["Si", 0.8333, 0.8333, 0.1081], ["Si", 0.6667, 1.0, 0.1081], ["Si", 0.8333, 0.3333, 0.1081], ["Si", 0.0, 0.6667, 0.1081], ["Si", 0.0, 0.1667, 0.1081], ["C", 0.1667, 0.6667, 0.1216], ["C", 0.3333, 0.0, 0.1216], ["C", 0.1667, 0.1667, 0.1216], ["C", 0.3333, 0.5, 0.1216], ["C", 0.5, 0.8333, 0.1216], ["C", 0.5, 0.3333, 0.1216], ["C", 0.6667, 0.6667, 0.1216], ["C", 0.8333, 0.0, 0.1216], ["C", 0.6667, 0.1667, 0.1216], ["C", 0.8333, 0.5, 0.1216], ["C", 0.0, 0.8333, 0.1216], ["C", 0.0, 0.3333, 0.1216], ["Si", 0.1667, 0.6667, 0.1621], ["Si", 0.3333, 0.0, 0.1621], ["Si", 0.1667, 0.1667, 0.1621], ["Si", 0.3333, 0.5, 0.1621], ["Si", 0.5, 0.8333, 0.1621], ["Si", 0.5, 0.3333, 0.1621], ["Si", 0.6667, 0.6667, 0.1621], ["Si", 0.8333, 0.0, 0.1621], ["Si", 0.6667, 0.1667, 0.1621], ["Si", 0.8333, 0.5, 0.1621], ["Si", 0.0, 0.8333, 0.1621], ["Si", 0.0, 0.3333, 0.1621], ["C", 1.0, 0.5, 0.1755], ["C", 0.1667, 0.8333, 0.1755], ["C", 0.0, 0.0, 0.1755], ["C", 0.1667, 0.3333, 0.1755], ["C", 0.3333, 0.6667, 0.1755], ["C", 0.3333, 0.1667, 0.1755], ["C", 0.5, 0.5, 0.1755], ["C", 0.6667, 0.8333, 0.1755], ["C", 0.5, 1.0, 0.1755], ["C", 0.6667, 0.3333, 0.1755], ["C", 0.8333, 0.6667, 0.1755], ["C", 0.8333, 0.1667, 0.1755], ["Si", 1.0, 0.5, 0.2161], ["Si", 0.1667, 0.8333, 0.2161], ["Si", 0.0, 0.0, 0.2161], ["Si", 0.1667, 0.3333, 0.2161], ["Si", 0.3333, 0.6667, 0.2161], ["Si", 0.3333, 0.1667, 0.2161], ["Si", 0.5, 0.5, 0.2161], ["Si", 0.6667, 0.8333, 0.2161], ["Si", 0.5, 1.0, 0.2161], ["Si", 0.6667, 0.3333, 0.2161], ["Si", 0.8333, 0.6667, 0.2161], ["Si", 0.8333, 0.1667, 0.2161], ["C", 0.1667, 0.6667, 0.2297], ["C", 0.3333, 0.0, 0.2297], ["C", 0.1667, 0.1667, 0.2297], ["C", 0.3333, 0.5, 0.2297], ["C", 0.5, 0.8333, 0.2297], ["C", 0.5, 0.3333, 0.2297], ["C", 0.6667, 0.6667, 0.2297], ["C", 0.8333, 0.0, 0.2297], ["C", 0.6667, 0.1667, 0.2297], ["C", 0.8333, 0.5, 0.2297], ["C", 0.0, 0.8333, 0.2297], ["C", 0.0, 0.3333, 0.2297], ["H", 0.1667, 0.6667, 0.2526], ["H", 0.3333, 0.0, 0.2526], ["H", 0.1667, 0.1667, 0.2526], ["H", 0.3333, 0.5, 0.2526], ["H", 0.5, 0.8333, 0.2526], ["H", 0.5, 0.3333, 0.2526], ["H", 0.6667, 0.6667, 0.2526], ["H", 0.8333, 0.0, 0.2526], ["H", 0.6667, 0.1667, 0.2526], ["H", 0.8333, 0.5, 0.2526], ["H", 0.0, 0.8333, 0.2526], ["H", 0.0, 0.3333, 0.2526], ["O", 0.8568, 0.6791, 0.6226], ["O", 0.6956, 0.1018, 0.6903], ["O", 0.7754, 0.9569, 0.8608], ["O", 0.8444, 0.5528, 0.7252], ["O", 0.8207, 0.2028, 0.9655], ["O", 0.11, 0.1577, 0.868], ["Si", 0.2476, 0.242, 0.6453], ["O", 0.9603, 0.1943, 0.9232], ["O", 0.7602, 0.7448, 0.8262], ["O", 0.0144, 0.0424, 0.963], ["Si", 0.2879, 0.5805, 0.8952], ["O", 0.151, 0.9682, 0.8993], ["Si", 0.864, 0.8823, 0.8462], ["O", 0.4763, 0.3207, 0.7726], ["O", 0.4122, 0.7607, 0.7515], ["Si", 0.8259, 0.4171, 0.7058], ["Si", 0.7251, 0.7899, 0.6611], ["O", 0.829, 0.213, 0.6264], ["Si", 0.0236, 0.5608, 0.929], ["Si", 0.6162, 0.9254, 0.8514], ["Si", 0.0456, 0.8083, 0.8865], ["O", 0.9137, 0.0713, 0.7061], ["O", 0.1249, 0.5991, 0.8226], ["O", 0.0935, 0.9767, 0.7141], ["O", 0.9457, 0.5033, 0.7772], ["O", 0.6832, 0.3491, 0.6226], ["O", 0.1822, 0.3203, 0.6243], ["O", 0.383, 0.353, 0.6656], ["O", 0.1253, 0.1424, 0.6686], ["Si", 0.4792, 0.0095, 0.8112], ["O", 0.2802, 0.4421, 0.8807], ["O", 0.7984, 0.6383, 0.9647], ["O", 0.3148, 0.1693, 0.6234], ["O", 0.2096, 0.2103, 0.9219], ["O", 0.5156, 0.0017, 0.7781], ["O", 0.9101, 0.8176, 0.8733], ["Si", 0.4909, 0.7351, 0.9441], ["Si", 0.3361, 0.5857, 0.7511], ["Si", 0.537, 0.0068, 0.9087], ["O", 0.8201, 0.4059, 0.6706], ["O", 0.343, 0.1511, 0.9662], ["O", 0.2177, 0.9367, 0.6643], ["Si", 0.8283, 0.3626, 0.6376], ["O", 0.4931, 0.0153, 0.9688], ["Si", 0.2098, 0.1361, 0.8909], ["O", 0.4028, 0.0281, 0.9196], ["O", 0.345, 0.8616, 0.8242], ["O", 0.9029, 0.8696, 0.6712], ["Si", 0.1375, 0.567, 0.7077], ["Si", 0.3189, 0.6762, 0.6568], ["O", 0.5106, 0.5433, 0.8056], ["Si", 0.5466, 0.4938, 0.7751], ["O", 0.6776, 0.9642, 0.7382], ["Si", 0.5707, 0.1336, 0.7018], ["O", 0.6267, 0.036, 0.8266], ["O", 0.6665, 0.2899, 0.7169], ["Si", 0.6533, 0.493, 0.9523], ["Hf", 0.4632, 0.4369, 0.8921], ["O", 0.6691, 0.8508, 0.6866], ["O", 0.5315, 0.7565, 0.8405], ["Si", 0.2238, 0.7318, 0.8436], ["Si", 0.3561, 0.0155, 0.9529], ["O", 0.1206, 0.7809, 0.8592], ["Si", 0.3816, 0.98, 0.6552], ["Si", 0.0706, 0.4866, 0.7956], ["Si", 0.8389, 0.238, 0.9312], ["O", 0.6895, 0.1484, 0.9145], ["Si", 0.8754, 0.5908, 0.7598], ["O", 0.5726, 0.5447, 0.8598], ["O", 0.6276, 0.4831, 0.9189], ["O", 0.6915, 0.83, 0.6288], ["O", 0.9786, 0.4232, 0.7128], ["O", 0.02, 0.5552, 0.9643], ["O", 0.4371, 0.6176, 0.9167], ["O", 0.174, 0.8129, 0.6176], ["O", 0.4627, 0.5437, 0.7527], ["O", 0.3786, 0.2321, 0.882], ["O", 0.6352, 0.7933, 0.9645], ["Hf", 0.0918, 0.2037, 0.8278], ["O", 0.5295, 0.9599, 0.8759], ["O", 0.6609, 0.355, 0.9662], ["O", 0.254, 0.5273, 0.7209], ["O", 0.3052, 0.6515, 0.6227], ["O", 0.9768, 0.4919, 0.6228], ["O", 0.6558, 0.6169, 0.6665], ["O", 0.1595, 0.7146, 0.7224], ["O", 0.4622, 0.007, 0.7247], ["O", 0.9914, 0.7618, 0.7628], ["O", 0.9728, 0.9966, 0.8229], ["O", 0.4968, 0.5109, 0.6217], ["O", 0.0085, 0.6871, 0.912], ["O", 0.1639, 0.5929, 0.6732], ["Si", 0.0827, 0.1903, 0.9431], ["Si", 0.7404, 0.996, 0.7057], ["O", 0.0207, 0.9934, 0.6209], ["O", 0.0206, 0.3294, 0.81], ["O", 0.4007, 0.8449, 0.6659], ["O", 0.4417, 0.1376, 0.8142], ["O", 0.8897, 0.4021, 0.9215], ["Si", 0.4882, 0.5184, 0.6559], ["Hf", 0.1626, 0.8859, 0.7406], ["Hf", 0.0383, 0.8413, 0.6404], ["O", 0.2926, 0.6885, 0.8706], ["O", 0.2085, 0.8696, 0.9642], ["O", 0.2138, 0.526, 0.7761], ["O", 0.4167, 0.61, 0.6675], ["O", 0.3535, 0.6764, 0.9657], ["O", 0.5115, 0.4942, 0.9668], ["Si", 0.5903, 0.6447, 0.8327], ["O", 0.2568, 0.2299, 0.8066], ["O", 0.4766, 0.126, 0.6746], ["O", 0.1707, 0.5663, 0.9186], ["O", 0.7199, 0.5617, 0.7721], ["Si", 0.3574, 0.1796, 0.7899], ["Si", 0.5184, 0.9302, 0.7485], ["Si", 0.0166, 0.0226, 0.6906], ["O", 0.1565, 0.3278, 0.9652], ["O", 0.4667, 0.0174, 0.6241], ["O", 0.525, 0.8749, 0.9266], ["O", 0.2698, 0.0428, 0.7688]]}, "structure_after_r2scan": {"lattice_angstrom": [[9.228, 5.328, 0.0], [-9.228, 5.328, 0.0], [0.0, 0.0, 46.595]], "sites_fractional": [["Si", 0.9982, 0.499, 0.5875], ["Si", 0.1682, 0.8282, 0.5834], ["Si", 0.0039, 0.9982, 0.5866], ["Si", 0.1687, 0.3295, 0.589], ["Si", 0.3284, 0.662, 0.5881], ["Si", 0.3293, 0.1645, 0.5877], ["Si", 0.5001, 0.5006, 0.587], ["Si", 0.6716, 0.8307, 0.5924], ["Si", 0.4932, 0.0006, 0.5898], ["Si", 0.6661, 0.3342, 0.5874], ["Si", 0.8363, 0.6652, 0.5875], ["Si", 0.8321, 0.1723, 0.5908], ["C", 0.1653, 0.66, 0.5727], ["C", 0.3328, 0.001, 0.5735], ["C", 0.1664, 0.1663, 0.5736], ["C", 0.3322, 0.4981, 0.5747], ["C", 0.5016, 0.833, 0.5783], ["C", 0.4985, 0.332, 0.575], ["C", 0.6687, 0.6679, 0.5754], ["C", 0.833, 0.0016, 0.5779], ["C", 0.6637, 0.1643, 0.5756], ["C", 0.8326, 0.4987, 0.5736], ["C", 0.9999, 0.8312, 0.5726], ["C", 0.0016, 0.332, 0.5759], ["Si", 0.1659, 0.6643, 0.5332], ["Si", 0.3338, 0.0011, 0.5336], ["Si", 0.1668, 0.1668, 0.5337], ["Si", 0.3324, 0.4993, 0.5342], ["Si", 0.5011, 0.8335, 0.5355], ["Si", 0.4997, 0.3328, 0.5342], ["Si", 0.6673, 0.6676, 0.5346], ["Si", 0.8324, 0.0004, 0.5353], ["Si", 0.6661, 0.1658, 0.5347], ["Si", 0.8333, 0.5, 0.5338], ["Si", 0.9996, 0.8327, 0.5332], ["Si", 0.0004, 0.3327, 0.5348], ["C", 0.1667, 0.5, 0.5207], ["C", 0.3333, 0.8333, 0.5207], ["C", 0.1667, 1.0, 0.5207], ["C", 0.3333, 0.3333, 0.5207], ["C", 0.5, 0.6667, 0.5207], ["C", 0.5, 0.1667, 0.5207], ["C", 0.6667, 0.5, 0.5207], ["C", 0.8333, 0.8333, 0.5207], ["C", 0.6667, 1.0, 0.5207], ["C", 0.8333, 0.3333, 0.5207], ["C", 0.0, 0.6667, 0.5207], ["C", 0.0, 0.1667, 0.5207], ["Si", 0.1667, 0.5, 0.4801], ["Si", 0.3333, 0.8333, 0.4801], ["Si", 0.1667, 1.0, 0.4801], ["Si", 0.3333, 0.3333, 0.4801], ["Si", 0.5, 0.6667, 0.4801], ["Si", 0.5, 0.1667, 0.4801], ["Si", 0.6667, 0.5, 0.4801], ["Si", 0.8333, 0.8333, 0.4801], ["Si", 0.6667, 1.0, 0.4801], ["Si", 0.8333, 0.3333, 0.4801], ["Si", 0.0, 0.6667, 0.4801], ["Si", 0.0, 0.1667, 0.4801], ["C", 0.1667, 0.6667, 0.4665], ["C", 0.3333, 0.0, 0.4665], ["C", 0.1667, 0.1667, 0.4665], ["C", 0.3333, 0.5, 0.4665], ["C", 0.5, 0.8333, 0.4665], ["C", 0.5, 0.3333, 0.4665], ["C", 0.6667, 0.6667, 0.4665], ["C", 0.8333, 0.0, 0.4665], ["C", 0.6667, 0.1667, 0.4665], ["C", 0.8333, 0.5, 0.4665], ["C", 0.0, 0.8333, 0.4665], ["C", 0.0, 0.3333, 0.4665], ["Si", 0.1667, 0.6667, 0.426], ["Si", 0.3333, 0.0, 0.426], ["Si", 0.1667, 0.1667, 0.426], ["Si", 0.3333, 0.5, 0.426], ["Si", 0.5, 0.8333, 0.426], ["Si", 0.5, 0.3333, 0.426], ["Si", 0.6667, 0.6667, 0.426], ["Si", 0.8333, 0.0, 0.426], ["Si", 0.6667, 0.1667, 0.426], ["Si", 0.8333, 0.5, 0.426], ["Si", 0.0, 0.8333, 0.426], ["Si", 0.0, 0.3333, 0.426], ["C", 1.0, 0.5, 0.4126], ["C", 0.1667, 0.8333, 0.4126], ["C", 0.0, 0.0, 0.4126], ["C", 0.1667, 0.3333, 0.4126], ["C", 0.3333, 0.6667, 0.4126], ["C", 0.3333, 0.1667, 0.4126], ["C", 0.5, 0.5, 0.4126], ["C", 0.6667, 0.8333, 0.4126], ["C", 0.5, 1.0, 0.4126], ["C", 0.6667, 0.3333, 0.4126], ["C", 0.8333, 0.6667, 0.4126], ["C", 0.8333, 0.1667, 0.4126], ["Si", 1.0, 0.5, 0.372], ["Si", 0.1667, 0.8333, 0.372], ["Si", 0.0, 0.0, 0.372], ["Si", 0.1667, 0.3333, 0.372], ["Si", 0.3333, 0.6667, 0.372], ["Si", 0.3333, 0.1667, 0.372], ["Si", 0.5, 0.5, 0.372], ["Si", 0.6667, 0.8333, 0.372], ["Si", 0.5, 1.0, 0.372], ["Si", 0.6667, 0.3333, 0.372], ["Si", 0.8333, 0.6667, 0.372], ["Si", 0.8333, 0.1667, 0.372], ["C", 0.1667, 0.6667, 0.3585], ["C", 0.3333, 0.0, 0.3585], ["C", 0.1667, 0.1667, 0.3585], ["C", 0.3333, 0.5, 0.3585], ["C", 0.5, 0.8333, 0.3585], ["C", 0.5, 0.3333, 0.3585], ["C", 0.6667, 0.6667, 0.3585], ["C", 0.8333, 0.0, 0.3585], ["C", 0.6667, 0.1667, 0.3585], ["C", 0.8333, 0.5, 0.3585], ["C", 0.0, 0.8333, 0.3585], ["C", 0.0, 0.3333, 0.3585], ["H", 0.1667, 0.6667, 0.3355], ["H", 0.3333, 0.0, 0.3355], ["H", 0.1667, 0.1667, 0.3355], ["H", 0.3333, 0.5, 0.3355], ["H", 0.5, 0.8333, 0.3355], ["H", 0.5, 0.3333, 0.3355], ["H", 0.6667, 0.6667, 0.3355], ["H", 0.8333, 0.0, 0.3355], ["H", 0.6667, 0.1667, 0.3355], ["H", 0.8333, 0.5, 0.3355], ["H", 0.0, 0.8333, 0.3355], ["H", 0.0, 0.3333, 0.3355], ["Si", 0.0025, 0.5081, 0.9986], ["Si", 0.1732, 0.8384, 0.9989], ["Si", 0.0012, 0.0047, 0.9981], ["Si", 0.1654, 0.3317, 0.9997], ["Si", 0.3348, 0.6668, 0.0009], ["Si", 0.3356, 0.1655, 0.0013], ["Si", 0.499, 0.4974, 0.0017], ["Si", 0.6607, 0.8263, 0.9991], ["Si", 0.5007, 0.0019, 0.0031], ["Si", 0.6661, 0.3346, 0.0012], ["Si", 0.8287, 0.663, 0.9992], ["Si", 0.8302, 0.1712, 0.9994], ["C", 0.1691, 0.67, 0.0128], ["C", 0.3329, 0.0001, 0.0155], ["C", 0.1673, 0.1666, 0.0133], ["C", 0.3318, 0.4982, 0.0133], ["C", 0.5007, 0.8335, 0.0141], ["C", 0.4991, 0.3322, 0.0147], ["C", 0.6662, 0.6662, 0.0142], ["C", 0.8305, 0.9997, 0.011], ["C", 0.6672, 0.1693, 0.0144], ["C", 0.8352, 0.5014, 0.0136], ["C", 0.9998, 0.834, 0.0103], ["C", 0.0004, 0.3372, 0.0121], ["Si", 0.1671, 0.6675, 0.0537], ["Si", 0.3327, 0.9996, 0.0549], ["Si", 0.1668, 0.1665, 0.0539], ["Si", 0.3327, 0.4991, 0.054], ["Si", 0.5003, 0.8331, 0.0543], ["Si", 0.4996, 0.3328, 0.0546], ["Si", 0.6668, 0.6667, 0.0542], ["Si", 0.8325, 0.9996, 0.053], ["Si", 0.6671, 0.1676, 0.0545], ["Si", 0.8339, 0.5002, 0.0539], ["Si", 0.9999, 0.8334, 0.0529], ["Si", 0.9999, 0.3344, 0.0534], ["C", 0.1667, 0.5, 0.0674], ["C", 0.3333, 0.8333, 0.0674], ["C", 0.1667, 1.0, 0.0674], ["C", 0.3333, 0.3333, 0.0674], ["C", 0.5, 0.6667, 0.0674], ["C", 0.5, 0.1667, 0.0674], ["C", 0.6667, 0.5, 0.0674], ["C", 0.8333, 0.8333, 0.0674], ["C", 0.6667, 1.0, 0.0674], ["C", 0.8333, 0.3333, 0.0674], ["C", 0.0, 0.6667, 0.0674], ["C", 0.0, 0.1667, 0.0674], ["Si", 0.1667, 0.5, 0.1081], ["Si", 0.3333, 0.8333, 0.1081], ["Si", 0.1667, 1.0, 0.1081], ["Si", 0.3333, 0.3333, 0.1081], ["Si", 0.5, 0.6667, 0.1081], ["Si", 0.5, 0.1667, 0.1081], ["Si", 0.6667, 0.5, 0.1081], ["Si", 0.8333, 0.8333, 0.1081], ["Si", 0.6667, 1.0, 0.1081], ["Si", 0.8333, 0.3333, 0.1081], ["Si", 0.0, 0.6667, 0.1081], ["Si", 0.0, 0.1667, 0.1081], ["C", 0.1667, 0.6667, 0.1216], ["C", 0.3333, 0.0, 0.1216], ["C", 0.1667, 0.1667, 0.1216], ["C", 0.3333, 0.5, 0.1216], ["C", 0.5, 0.8333, 0.1216], ["C", 0.5, 0.3333, 0.1216], ["C", 0.6667, 0.6667, 0.1216], ["C", 0.8333, 0.0, 0.1216], ["C", 0.6667, 0.1667, 0.1216], ["C", 0.8333, 0.5, 0.1216], ["C", 0.0, 0.8333, 0.1216], ["C", 0.0, 0.3333, 0.1216], ["Si", 0.1667, 0.6667, 0.1621], ["Si", 0.3333, 0.0, 0.1621], ["Si", 0.1667, 0.1667, 0.1621], ["Si", 0.3333, 0.5, 0.1621], ["Si", 0.5, 0.8333, 0.1621], ["Si", 0.5, 0.3333, 0.1621], ["Si", 0.6667, 0.6667, 0.1621], ["Si", 0.8333, 0.0, 0.1621], ["Si", 0.6667, 0.1667, 0.1621], ["Si", 0.8333, 0.5, 0.1621], ["Si", 0.0, 0.8333, 0.1621], ["Si", 0.0, 0.3333, 0.1621], ["C", 1.0, 0.5, 0.1755], ["C", 0.1667, 0.8333, 0.1755], ["C", 0.0, 0.0, 0.1755], ["C", 0.1667, 0.3333, 0.1755], ["C", 0.3333, 0.6667, 0.1755], ["C", 0.3333, 0.1667, 0.1755], ["C", 0.5, 0.5, 0.1755], ["C", 0.6667, 0.8333, 0.1755], ["C", 0.5, 1.0, 0.1755], ["C", 0.6667, 0.3333, 0.1755], ["C", 0.8333, 0.6667, 0.1755], ["C", 0.8333, 0.1667, 0.1755], ["Si", 1.0, 0.5, 0.2161], ["Si", 0.1667, 0.8333, 0.2161], ["Si", 0.0, 0.0, 0.2161], ["Si", 0.1667, 0.3333, 0.2161], ["Si", 0.3333, 0.6667, 0.2161], ["Si", 0.3333, 0.1667, 0.2161], ["Si", 0.5, 0.5, 0.2161], ["Si", 0.6667, 0.8333, 0.2161], ["Si", 0.5, 1.0, 0.2161], ["Si", 0.6667, 0.3333, 0.2161], ["Si", 0.8333, 0.6667, 0.2161], ["Si", 0.8333, 0.1667, 0.2161], ["C", 0.1667, 0.6667, 0.2297], ["C", 0.3333, 0.0, 0.2297], ["C", 0.1667, 0.1667, 0.2297], ["C", 0.3333, 0.5, 0.2297], ["C", 0.5, 0.8333, 0.2297], ["C", 0.5, 0.3333, 0.2297], ["C", 0.6667, 0.6667, 0.2297], ["C", 0.8333, 0.0, 0.2297], ["C", 0.6667, 0.1667, 0.2297], ["C", 0.8333, 0.5, 0.2297], ["C", 0.0, 0.8333, 0.2297], ["C", 0.0, 0.3333, 0.2297], ["H", 0.1667, 0.6667, 0.2526], ["H", 0.3333, 0.0, 0.2526], ["H", 0.1667, 0.1667, 0.2526], ["H", 0.3333, 0.5, 0.2526], ["H", 0.5, 0.8333, 0.2526], ["H", 0.5, 0.3333, 0.2526], ["H", 0.6667, 0.6667, 0.2526], ["H", 0.8333, 0.0, 0.2526], ["H", 0.6667, 0.1667, 0.2526], ["H", 0.8333, 0.5, 0.2526], ["H", 0.0, 0.8333, 0.2526], ["H", 0.0, 0.3333, 0.2526], ["O", 0.8578, 0.6775, 0.6222], ["O", 0.7008, 0.0906, 0.6907], ["O", 0.761, 0.9237, 0.862], ["O", 0.8464, 0.5372, 0.725], ["O", 0.8174, 0.1887, 0.9651], ["O", 0.1051, 0.1357, 0.8673], ["Si", 0.2471, 0.2353, 0.6451], ["O", 0.9604, 0.1797, 0.9228], ["O", 0.7497, 0.716, 0.8265], ["O", 0.0125, 0.0308, 0.9631], ["Si", 0.2831, 0.5607, 0.8963], ["O", 0.1497, 0.9468, 0.8975], ["Si", 0.8517, 0.8543, 0.8465], ["O", 0.466, 0.2916, 0.7723], ["O", 0.4167, 0.7382, 0.7492], ["Si", 0.8258, 0.4006, 0.7058], ["Si", 0.7255, 0.7821, 0.6606], ["O", 0.8286, 0.2074, 0.626], ["Si", 0.0173, 0.5423, 0.929], ["Si", 0.6049, 0.8975, 0.8518], ["Si", 0.0407, 0.7855, 0.8858], ["O", 0.9176, 0.0608, 0.707], ["O", 0.1206, 0.574, 0.8221], ["O", 0.0902, 0.956, 0.7136], ["O", 0.9434, 0.4796, 0.7765], ["O", 0.6838, 0.3451, 0.6225], ["O", 0.1813, 0.314, 0.6244], ["O", 0.3833, 0.3462, 0.6654], ["O", 0.1272, 0.1342, 0.6689], ["Si", 0.4742, 0.982, 0.8111], ["O", 0.2719, 0.4187, 0.8828], ["O", 0.797, 0.6343, 0.9644], ["O", 0.3156, 0.1649, 0.6231], ["O", 0.2048, 0.1868, 0.9215], ["O", 0.5094, 0.9712, 0.7781], ["O", 0.9043, 0.794, 0.873], ["Si", 0.4835, 0.7218, 0.9444], ["Si", 0.3355, 0.5634, 0.7503], ["Si", 0.5296, 0.9913, 0.9082], ["O", 0.8189, 0.3946, 0.6706], ["O", 0.3449, 0.1486, 0.9661], ["O", 0.2212, 0.9329, 0.6641], ["Si", 0.8276, 0.3557, 0.6374], ["O", 0.4934, 0.0111, 0.9685], ["Si", 0.2055, 0.1151, 0.8903], ["O", 0.4057, 0.0279, 0.9194], ["O", 0.3386, 0.8355, 0.8241], ["O", 0.9035, 0.8639, 0.6708], ["Si", 0.1371, 0.5468, 0.7074], ["Si", 0.3194, 0.6673, 0.6566], ["O", 0.5032, 0.5137, 0.8057], ["Si", 0.5395, 0.4648, 0.7752], ["O", 0.6814, 0.9501, 0.7387], ["Si", 0.5733, 0.1185, 0.7021], ["O", 0.6216, 0.009, 0.8266], ["O", 0.6682, 0.2743, 0.7175], ["Si", 0.6528, 0.4881, 0.9523], ["Hf", 0.4554, 0.415, 0.8932], ["O", 0.6708, 0.84, 0.6869], ["O", 0.5208, 0.73, 0.8397], ["Si", 0.2172, 0.7055, 0.8435], ["Si", 0.3572, 0.0126, 0.9528], ["O", 0.1122, 0.7542, 0.8584], ["Si", 0.384, 0.9728, 0.6552], ["Si", 0.0689, 0.4638, 0.7948], ["Si", 0.8363, 0.2195, 0.9308], ["O", 0.6895, 0.1234, 0.9136], ["Si", 0.8707, 0.5667, 0.76], ["O", 0.5592, 0.5191, 0.8603], ["O", 0.6258, 0.4712, 0.919], ["O", 0.6911, 0.8246, 0.6287], ["O", 0.9775, 0.4038, 0.7122], ["O", 0.0139, 0.5433, 0.9641], ["O", 0.4336, 0.6021, 0.9172], ["O", 0.1736, 0.8099, 0.6173], ["O", 0.4587, 0.5174, 0.7526], ["O", 0.3738, 0.213, 0.8812], ["O", 0.6309, 0.7914, 0.9641], ["Hf", 0.0825, 0.1754, 0.8271], ["O", 0.5195, 0.9381, 0.8756], ["O", 0.6608, 0.3507, 0.9662], ["O", 0.2517, 0.5036, 0.7202], ["O", 0.3036, 0.6452, 0.6225], ["O", 0.975, 0.487, 0.6227], ["O", 0.6583, 0.6089, 0.666], ["O", 0.1581, 0.6934, 0.7226], ["O", 0.4657, 0.9889, 0.7245], ["O", 0.9839, 0.7385, 0.7633], ["O", 0.956, 0.9699, 0.8228], ["O", 0.4969, 0.5051, 0.6214], ["O", 0.0024, 0.6671, 0.9116], ["O", 0.1651, 0.5783, 0.6731], ["Si", 0.0823, 0.1766, 0.943], ["Si", 0.744, 0.984, 0.7063], ["O", 0.0244, 0.9885, 0.6208], ["O", 0.0192, 0.3053, 0.8083], ["O", 0.3994, 0.8354, 0.6658], ["O", 0.4386, 0.1115, 0.8138], ["O", 0.8851, 0.3831, 0.9211], ["Si", 0.4903, 0.5109, 0.6556], ["Hf", 0.1527, 0.86, 0.7404], ["Hf", 0.0388, 0.8355, 0.6406], ["O", 0.2856, 0.6623, 0.8704], ["O", 0.2089, 0.8666, 0.9638], ["O", 0.2134, 0.5092, 0.7753], ["O", 0.421, 0.605, 0.6669], ["O", 0.347, 0.6633, 0.966], ["O", 0.5114, 0.4912, 0.9665], ["Si", 0.5795, 0.6172, 0.8328], ["O", 0.2435, 0.1924, 0.806], ["O", 0.4823, 0.1164, 0.6749], ["O", 0.1655, 0.5492, 0.9191], ["O", 0.7124, 0.5298, 0.7719], ["Si", 0.3509, 0.1495, 0.7898], ["Si", 0.5188, 0.9088, 0.748], ["Si", 0.0189, 0.0126, 0.6908], ["O", 0.157, 0.3166, 0.9645], ["O", 0.4679, 0.0114, 0.6241], ["O", 0.4988, 0.8528, 0.9262], ["O", 0.2664, 0.0124, 0.7686]]}, "definitions": "The barrier for holes is the channel's valence edge less the insulator's, and that for electrons is the insulator's conduction edge less the channel's. By our own rule, the glass's valence edge passes over one filled level for every 20 anions, which in oxides usually puts it 0.2 to 0.7 eV under the highest, and with nitrogen can put it further. Its conduction edge passes over up to as many empty levels that are spread over fewer than ten atoms.", "run_times": ["r²SCAN and HSE06 on the channel's crystal (8 atoms): 8 s on 16 vCPUs (Intel Xeon).", "melt, quench and vibrations of the glass with PET-MAD, 6 runs (114 atoms): 2,569 to 2,647 s each on 4 vCPUs (AMD EPYC).", "r²SCAN relaxation of the glass in the DFT code, 6 runs (114 atoms): 123 to 323 s each on 16 vCPUs (AMD EPYC, Intel Xeon).", "levels of the glass in the DFT code, once with HSE06 and twice with dielectric-dependent PBE0, 6 runs (114 atoms): 223 to 369 s each on 16 vCPUs (AMD EPYC, Intel Xeon).", "melt and quench of the insulator on the channel with PET-MAD, 10 runs (288 atoms): 881 to 2,048 s each on 16 vCPUs (AMD EPYC, Intel Xeon).", "r²SCAN relaxation of the stack in the DFT code, 10 runs (384 atoms): 214 to 573 s each on 16 vCPUs (AMD EPYC, Intel Xeon)."]}